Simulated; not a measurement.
{"formula": "Fr2TlBr4", "space_group": "I4/mmm", "property": "optical response and colour of a metal", "method": {"name": "r²SCAN+rVV10", "program": "dft", "known_error": "In our tests on 21 metals, its reflectance near 633 nm missed the measured one by 4 percentage points in the median, but by 19 to 28 in copper, TiN and AuAl₂, and in an earlier test by 38 in VN."}, "notes": ["The spectrum is that of independent particles, without local fields or spin–orbit coupling. The free electrons' damping isn't calculated, but taken as 0.1 eV. The transitions between bands are smeared by 0.1 eV, and their lifetimes, which would smooth peaks and dips, are left out.", "A reflectance is a flat surface's at normal incidence, and the colour is that of its mirror reflection in daylight. They and ε are means over polarisations. The film is free-standing and has that mean ε, and the sunlight is AM1.5G. The sphere is far smaller than the wavelength, and a value for a range is a mean over photon energy. The dip is the lowest clear local minimum from 390 to 750 nm, and its place is only rough.", "The lowest plasmon is taken as the first energy at which ε₁ rises through zero with an ε₂ under 2, or under 5 if that zero is sharp. The strongest peak of energy loss can lie far higher.", "The remaining notes are on the crystal's structure and ground state.", "Nearly all the compounds of Fr from which the hull is built are copies of like elements' compounds, so a missing competing phase is likelier than usual."], "structure": {"cell": {"a": 5.656, "c": 18.461}, "sites": [["Fr", "4e", 0, 0, 0.358], ["Tl", "2a", 0, 0, 0], ["Br", "4c", 0, 0.5, 0], ["Br", "4e", 0, 0, 0.1621]], "relaxed_in": "r²SCAN+rVV10", "starting_structure": "a guess, made by putting other elements into another crystal's structure, with its cell estimated from like compounds, by learned potentials and a fit to DFT's volumes"}, "values": {"unscreened_plasma_energy_of_free_electrons_eV": 2.19, "least_unscreened_plasma_energy_over_polarisations_eV": 0.1, "polarisation_of_plasmon_and_onset": "across c", "lowest_plasmon_eV": 1.35, "interband_onset_eV": 1.97, "width_of_clear_window_above_plasmon_eV": 0.61, "reflectance_percent": {"450 nm": 7, "550 nm": 11, "633 nm": 10, "650 nm": 10}, "permittivity_at_633_nm": {"ε1": 3.5, "ε2": 0.89}, "dip_in_reflectance": {"wavelength_nm": 460, "reflectance_percent": 7}, "interband_ε2": {"0.5 eV": 0.0, "0.75 eV": 0.0, "1 eV": 0.0, "1.25 eV": 0.0, "1.5 eV": 0.0, "2 eV": 0.97, "3 eV": 0.57, "5 eV": 0.27}, "colour_CIELAB": {"L*": 38, "a*": -2, "b*": 9, "C*": 9}, "sunlight_absorbed_by_an_opaque_piece_percent": 77, "daylight_through_a_10_nm_film_percent": 86, "width_of_hyperbolic_range_eV": 1.0, "absorption_of_a_small_sphere_in_water_um2_per_um3": {"400 to 700 nm": 5.8, "700 to 1350 nm": 14}, "mean_interband_ε2_from_800_to_2500_nm": 0.0}, "ground_state": {"method": "r²SCAN+rVV10", "program": "dft", "energy_above_hull_meV_per_atom": 31, "magnetic_order": "none"}, "notes_on_the_results": {"notes": ["The free electrons' plasma energy is 2.19 eV (2.7 across c and 0.1 along c). The plasmon is given for light polarised across c, where the crystal conducts best. With the transitions between bands, the lowest plasmon lies at 1.35 eV, where that polarisation's ε₁ rises through zero and ε₂, with the free electrons' part, is 0.29. By axis, the lowest plasmons are: 1.35 eV across c and none under 8 eV along c.", "Up to 8 eV, the mean ε₂ of the transitions between bands has 5 peaks, of which the lowest in energy and the most prominent are 1.5 at 2.4 eV, 2.3 at 3.4 eV, 4.0 at 6.0 eV and 3.8 at 7.2 eV. For light polarised across c, the ε₂ of the transitions between bands first reaches 1 at 1.97 eV. It stays under 1 from the plasmon up to 1.97 eV, which is a clear window of 0.61 eV.", "At 633 nm, depending on the polarisation, it reflects 8% across c and 14% along c, a contrast of 6 points.", "Between 0.5 and 5 eV, a small sphere of it in water absorbs with its most prominent peak at 0.99 eV, where its cross-section for each volume is 97 μm² per μm³ and ε is −3.5 + 0.73i for the polarisation that absorbs most. The sphere's plasmon needs ε₁ near −3.5 and a small ε₂.", "From 0.3 eV, the lowest energy that is looked at, to 1.30 eV the crystal is hyperbolic: ε₁ is negative for one polarisation and positive for another, and in both larger in size than ε₂. The loss matters least at 0.80 eV, where ε is −7.4 + 1.4i across c and 3.9 + 0.00i along c. Its upper end is set by the negative ε₁, and just beyond it ε is −0.29 + 0.32i across c."]}, "run_times": {"this_property": ["r²SCAN+rVV10 single point with independent-particle optics (7 atoms, 243 k-points, 77 empty bands, k·p interpolation between the k-points): 13 min on 4 vCPUs (AMD EPYC)."]}}